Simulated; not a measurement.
{"formula": "HfMnCo4", "space_group": "F-43m", "property": "plasma frequency and Fermi velocity", "method": {"name": "r²SCAN", "program": "The DFT code and BoltzTraP2 26.3.1", "known_error": "In our tests on 28 metals, its plasma frequencies missed the measured ones by 13% in the median and were mostly too high, most of all in the magnets Fe and FeSn, at 1.7 and 2.6 times the measured."}, "notes": ["BoltzTraP2 interpolated the bands from 104 irreducible k-points. The sums over the Fermi surface are at 300 K, without spin–orbit coupling. The plasma frequency is Drude's, unscreened. All electrons are taken to have one mean free path λ, which isn't calculated. Correlations that make electrons heavier are left out.", "These are the figures of the magnetic order that is given, and can change much with that order.", "The remaining notes are on the crystal's structure and ground state.", "r²SCAN can give a metal moments that are too large, or that the real one lacks, and can choose the wrong order."], "values": {"plasma_frequency_eV": 4.01, "rms_fermi_velocity_1e5_m_per_s": 2.7, "resistivity_times_mean_free_path_1e-16_ohm_m2": 10.2, "spin_polarisation_of_current_percent": 31}, "structure": {"cell": {"a": 6.754}, "sites": [["Hf", "4a", 0, 0, 0], ["Mn", "4c", 0.25, 0.25, 0.25], ["Co", "16e", 0.6247, 0.6247, 0.6247]], "relaxed_in": "r²SCAN", "starting_structure": "a calculated one from the Open Quantum Materials Database"}, "ground_state": {"method": "r²SCAN", "program": "dft", "energy_above_hull_meV_per_atom": 0, "magnetic_order": "ferromagnetic"}, "notes_on_the_results": {"notes": ["The mean plasma frequency is 3.25 eV for the majority spin and 2.36 eV for the minority spin, which add in squares. In these sums the two spins have 0.19 and 0.89 states per eV and atom, with root-mean-square velocities of 5.16 and 1.75 × 10⁵ m/s. With one relaxation time, the current's spin polarisation is 31%, in favour of the majority spin."]}, "run_times": {"this_property": ["r²SCAN single point with band energies, 2 runs (6 atoms, 11×11×11 k-mesh, spin-polarised): 27 s (bands at 45 k-points) and 31 s (bands at 104 k-points) on 4 vCPUs (AMD EPYC).", "r²SCAN single point with band energies (6 atoms, 11×11×11 k-mesh, bands at 320 k-points, spin-polarised): 23 s on 16 vCPUs (AMD EPYC).", "BoltzTraP2, band interpolation and Boltzmann transport, 2 runs (6 atoms, 11 bands): 14 s (45 irreducible k-points) and 16 s (104 irreducible k-points) on 4 vCPUs (AMD EPYC).", "Together these used 12 vCPU-minutes."]}}